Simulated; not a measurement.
{"formula": "C8H14O10S2", "space_group": "P2_1", "property": "refractive index and optical absorption", "method": {"name": "r²SCAN+rVV10 by independent particles, moved to HSE06's gap, without excitons, local fields, phonons or spin–orbit coupling", "program": "dft", "known_error": "In our tests on three crystals of molecules or rare-gas atoms the refractive index was 6 to 9% too high, partly because their relaxed cells are denser than the measured ones."}, "notes": ["The onsets rest on HSE06's gap, which is too narrow in such crystals, and leave out excitons, which lower a real edge and so take back much of that error, or reverse it. In our two tests, that gap lay 0.3 and 0.4 eV above the measured edge of absorption.", "Coordinates of k are in the reciprocal axes of the conventional cell.", "The remaining notes are on the crystal's structure and ground state.", "In a crystal of molecules, the gap in r²SCAN+rVV10 was typically 35 to 45% narrower than by G₀W₀ in our tests."], "structure": {"cell": {"a": 10.111, "b": 5.165, "c": 11.933, "beta": 93.94}, "sites": [["C", "2a", 0.1245, 0, 0.065], ["C", "2a", 0.1378, 0.4143, 0.3643], ["C", "2a", 0.1603, 0.7751, 0.1431], ["C", "2a", 0.2612, 0.6488, 0.7926], ["C", "2a", 0.2776, 0.5627, 0.9137], ["C", "2a", 0.3019, 0.7916, 0.9937], ["C", "2a", 0.3035, 0.7156, 0.1177], ["C", "2a", 0.315, 0.9647, 0.5642], ["H", "2a", 0.0779, 0.2957, 0.4166], ["H", "2a", 0.0934, 0.6144, 0.1189], ["H", "2a", 0.1549, 0.3126, 0.2867], ["H", "2a", 0.1857, 0.4628, 0.931], ["H", "2a", 0.2314, 0.4693, 0.4084], ["H", "2a", 0.1724, 0.7661, 0.7769], ["H", "2a", 0.2212, 0.8618, 0.5659], ["H", "2a", 0.2599, 0.4797, 0.738], ["H", "2a", 0.3065, 0.1631, 0.5935], ["H", "2a", 0.3315, 0.5131, 0.1307], ["H", "2a", 0.3512, 0.9608, 0.4803], ["H", "2a", 0.3934, 0.8898, 0.9757], ["H", "2a", 0.4172, 0.7985, 0.2517], ["H", "2a", 0.4565, 0.4289, 0.8886], ["O", "2a", 0.0455, 0.1705, 0.0785], ["O", "2a", 0.0386, 0.8552, 0.428], ["O", "2a", 0.0705, 0.1365, 0.7377], ["O", "2a", 0.148, 0.8514, 0.2569], ["O", "2a", 0.1973, 0.9858, 0.9767], ["O", "2a", 0.3827, 0.3859, 0.934], ["O", "2a", 0.3761, 0.8117, 0.7716], ["O", "2a", 0.3916, 0.8827, 0.1807], ["O", "2a", 0.4473, 0.4619, 0.3337], ["O", "2a", 0.4465, 0.5425, 0.6155], ["S", "2a", 0.048, 0.6957, 0.3306], ["S", "2a", 0.4348, 0.8064, 0.6527]], "relaxed_in": "r²SCAN+rVV10", "starting_structure": "a measured one from the Crystallography Open Database"}, "values": {"refractive_index_at_long_wavelengths": 1.58, "electronic_permittivity": 2.51, "refractive_index_at_589_nm": 1.6, "refractive_index_at_589_nm_by_polarisation": {"at 41° from c": 1.58, "along b": 1.59, "at 37° from a": 1.62}, "birefringence_at_long_wavelengths": 0.039, "birefringence_at_589_nm": 0.041, "abbe_number": 73, "onset_of_direct_absorption_at_1_per_μm_eV": 6.39, "onset_above_band_gap_eV": 0.12, "onset_of_direct_absorption_at_10_per_μm_eV": 7.97, "direct_absorption_at_589_nm_per_μm": 0, "efficiency_of_an_ideal_solar_cell_0.5_μm_thick_by_direct_absorption_percent": 0.0}, "ground_state": {"method": "r²SCAN+rVV10", "program": "dft", "energy_above_hull_meV_per_atom": 223, "magnetic_order": "none"}, "notes_on_the_results": {"notes": ["Every transition is moved up by 1.34 eV, which makes the least direct gap 6.39 eV, as in HSE06. The band gap in HSE06 is 6.26 eV, and without phonons nothing is absorbed between the two.", "The transition across r²SCAN+rVV10's least direct gap, at a point near k = (0.46, 0.37, −0.5), is weak: its Kane energy 2|p|²/m is 0.11 eV, as a mean over polarisations. No transition at that point up to 3.0 eV higher has a mean Kane energy of 1 eV.", "Some polarisation reaches 1 per μm at 6.39 eV, and at 6.72 eV all of them do, a spread of 0.34 eV. The first polarisation lies at 24° from a and the last at 19° from c, 81° apart.", "Up to 13 eV, the mean ε₂, smoothed by 0.1 eV, has peaks of 0.58 at 8.1 eV and 2.8 at 11.5 eV."]}, "run_times": {"this_property": ["HSE06 single point with band energies (68 atoms, 8 k-points, bands at 6 k-points): 80 s on 16 vCPUs (Intel Xeon).", "r²SCAN+rVV10 single point with independent-particle optics (68 atoms, 36 k-points, 18-point k-mesh for the optics, 274 bands, k·p interpolation between the k-points): 85 s on 16 vCPUs (Intel Xeon).", "r²SCAN+rVV10 single point with independent-particle optics (68 atoms, 36 k-points, 1 k-point for the optics, 107 empty bands): 83 s on 16 vCPUs (Intel Xeon).", "Together these used 66 vCPU-minutes."]}}